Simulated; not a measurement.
{"formula": "Ti2FeAu", "space_group": "P4/mmm", "property": "orbital make-up of the electronic states", "method": {"name": "r²SCAN, with Löwdin's projections of the states", "program": "our DFT code", "known_error": "In our tests on 61 crystals, our DFT code and VASP agreed within 0.05 eV on a centre and 1 point on a share nine times in ten, but another choice of orbitals often changes a share by 10 to 60% of itself, and typically moves a centre by 0.1 eV, or by 0.3 for an early metal's d and 0.7 for a metal's p."}, "notes": ["Our DFT code projects the states on free atoms' orbitals, made orthogonal by Löwdin's method, and our own script averages over energy, so counts and shares are approximate.", "A shell's centre is the mean energy of the middle 80% of its filled states, over all its element's atoms, and its marks are the means around their 10% and 90% points. Its count includes its share of the bonds, so a formally empty shell has one too.", "Energies are from the Fermi level, and states are counted down to −12 eV, or −17 for Ti 3d. A shell may have gaps between its marks, so its centre is a mean and needn't be a level. Weight in a distant band can pull a mark far out, and the centre too.", "Densities of states are of both spins, and are converged to about 5%, except beside narrow peaks and in dips. Those at the Fermi level are averaged over about 0.1 eV, so beside a steep edge they take in its tail.", "The rest of the states lies in shells that aren't named, such as most elements' outer s, or in no orbital, as between the atoms. Most metals' empty p shells aren't projected on, so their neighbours' counts and shares take in part of that weight.", "These states are calculated without spin–orbit coupling, which would split Au 5d.", "The remaining notes are on the crystal's structure and ground state.", "r²SCAN puts the magnetic metals Cr, Fe and Co too low in energy beside many of their compounds, so one that has been made can seem unstable, most of all where that element is among its competing phases.", "r²SCAN can give a metal moments that are too large, or that the real one lacks, and can choose the wrong order."], "caution": "The crystal's structure or ground state is in some doubt; see the notes after the results.", "structure": {"cell": {"a": 3.074, "c": 6.486}, "sites": [["Ti", "2g", 0, 0, 0.2202], ["Fe", "1c", 0.5, 0.5, 0], ["Au", "1d", 0.5, 0.5, 0.5]], "relaxed_in": "r²SCAN", "starting_structure": "a calculated one from the Alexandria database"}, "values": {"filled_shells": {"Ti 3d": {"electrons_per_atom": 2.9, "centre_eV": -2.02, "lower_mark_eV": -5.0, "upper_mark_eV": -0.4}, "Fe 3d": {"electrons_per_atom": 6.8, "centre_eV": -2.31, "lower_mark_eV": -3.6, "upper_mark_eV": -0.9}, "Au 5d": {"electrons_per_atom": 9.6, "centre_eV": -5.39, "lower_mark_eV": -6.3, "upper_mark_eV": -3.7}}, "states_at_the_fermi_level_per_eV_per_atom": 0.71, "mean_states_per_eV_per_atom_in_ranges_from_the_fermi_level": {"−1.5 to 0 eV": 0.83, "−0.3 to 0 eV": 0.7, "0 to 0.3 eV": 0.77, "0 to 1.5 eV": 1.1}, "shares_at_the_fermi_level_percent": {"Ti 3d": 61, "Fe 3d": 14, "Au 5d": 5, "the rest": 20}, "states_at_the_fermi_level_per_eV_per_atom_of_its_element": {"Ti 3d": 0.86, "Fe 3d": 0.38, "Au 5d": 0.15}}, "ground_state": {"method": "r²SCAN", "program": "our DFT code", "energy_above_hull_meV_per_atom": 33, "magnetic_order": "antiferromagnetic"}, "notes_on_the_results": {"notes": ["Within 1.5 eV of the Fermi level the density of states, per eV and atom and averaged over about 0.1 eV, is highest (1.62) at +0.75 eV. Within 1.5 eV of the Fermi level it is lowest (0.66) at −0.25 eV.", "The remaining notes are on the crystal's structure and ground state.", "Against the structure on which the magnetic orders were first compared, the lowest one's relaxation strains the crystal by up to 2.0%."]}, "run_times": {"this_property": ["Our DFT code, r²SCAN single point with density of states (8 atoms, 432 k-points, 2,205-point k-mesh for the density of states, spin-polarised): 20 s on 16 vCPUs (AMD EPYC)."]}}